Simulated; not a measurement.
{"series": "Selective deposition: AlCl₃ [aluminium trichloride], after SiMe₃(NMe₂) [(dimethylamino)trimethylsilane], on two surfaces. The first is each member in turn, and the second is amorphous SiO₂ with 4.1 OH per nm²", "what_changes": "the first surface", "about": "These values are gathered from the members' own records, and the series may have further members that aren't given here. A pair of members is compared in the methods that have both. The methods disagree on it if two put it in opposite orders, each by more than any stated margin, and it's otherwise too close to tell if one is within that margin. Signs are counted likewise. A percentage is null where the mean size is within the margin. Agreement between methods doesn't show that they're right.", "quantities": [{"quantity": "the inhibitor's binding energy on the first clean surface less that on the second, in eV, which is negative where the first binds it more strongly", "methods_and_checks": ["Plane-wave PAW DFT, on periodic slabs. Learned potentials quenched any glass and proposed the poses and paths, and r²SCAN+rVV10 refined the lowest, so it gives the structures, bond lengths and charges. The other functionals' energies are single points on those structures, with hybrids only where the slab has a gap. A lower pose or path may exist, and only a few sorts of first reaction were searched. This method's transition states missed our check against measurements: r²SCAN+rVV10 put 18 of 19, mostly of small molecules on silicon and metals, lower against the gas than experiments do, and was off by 0.38 eV on average (76% of their mean size, or 3.7 decades in a rate at 250 °C), and rev-vdW-DF2 by 0.30 eV (59%). A second check judged r²SCAN+rVV10's mean errors by pass marks that we fixed beforehand. Its measurements are mostly of small molecules, and its desorptions mostly of weakly bound ones, near 200 K. The 55 free-energy barriers to desorption from metals were 22% off, mostly too high, which passes, but is no better than guessing one value for all (rev-vdW-DF2 was 30% off, mostly too low, and misses). Without Au and Ag r²SCAN+rVV10's error is 32%, which would miss. The 31 on bare oxides and graphite were 18% off, which passes (rev-vdW-DF2 was 29% off, and misses). The 20 prefactors of desorption were 1.5 decades off, mostly too high, which only just passes, but is no better than guessing one value for all. The 16 free-energy barriers to a first reaction on metals were 26% off, mostly too low, which misses (rev-vdW-DF2 was 26% off, mostly too low, and misses). The 14 free-energy barriers to a layer's decomposition on metals were 51% off, mostly too high, which misses, and is no better than guessing one value for all (rev-vdW-DF2 was 50% off, and misses). The worst was four times too high, in a perfect layer that left its fragments no free site, and 3 more layers gave no value. The 10 chances that a precursor reacts at a collision were 4.2 decades off, too high in 8, which misses, and is no better than guessing one value for all (rev-vdW-DF2 was 4.0 decades off, too high in 8, and misses). About half of those references are our estimates from the dose that saturates a face, whereas the calculation is for its best site. The 12 chances that H₂ or CH₄ reacts at a collision with a metal were 1.6 decades off, too high in 12, which passes (rev-vdW-DF2 was 1.0 decades off, too high in 10, and passes). The 43 full layers' densities were 27% off, which misses. On metals the outcome was right for 42 of 43 molecules that react on heating, and 18 of 27 that leave whole, which misses. Another 5 of its slowest cases hadn't ended. No rate was checked for a precursor of Mo, Ru or Hf, on a native oxide, or for any precursor on a layer. These are calculated steps on ideal slabs, and no forecast of whether or where a film grows, even where the methods agree. A rule that we built on such steps called 22 of 50 published cases of selective deposition rightly (44%), where always saying “no selectivity” gets 25."], "members": [{"member": "bare Cu(111)", "r²SCAN+rVV10": 0.15, "rev-vdW-DF2": 0.4, "optB88-vdW": 0.49}, {"member": "bare Mo(110)", "r²SCAN+rVV10": -0.25, "rev-vdW-DF2": -0.04, "optB88-vdW": 0.15}, {"member": "bare Ru(0001)", "r²SCAN+rVV10": -0.37, "rev-vdW-DF2": -0.04, "optB88-vdW": 0.14}, {"member": "bare W(110)", "r²SCAN+rVV10": -0.3, "rev-vdW-DF2": -0.05, "optB88-vdW": 0.16}], "agreement": {"margin": 0.05, "all methods": {"on_each_member's_sign": {"agree": 1, "disagree": 3}, "on_each_pair's_order": {"agree": 3, "disagree": 0, "too_close_to_tell": 3}}, "rev-vdW-DF2 against r²SCAN+rVV10": {"on_each_member's_sign": {"agree": 1, "disagree": 0, "too_close_to_tell": 3}, "on_each_pair's_order": {"agree": 3, "disagree": 0, "too_close_to_tell": 3}, "mean_difference": 0.26, "mean_absolute_difference_as_percent_of_the_mean_size": 97.2, "mean_absolute_difference_in_changes_between_members_as_percent_of_their_mean_size": 22.4}, "optB88-vdW against r²SCAN+rVV10": {"on_each_member's_sign": {"agree": 1, "disagree": 3}, "on_each_pair's_order": {"agree": 3, "disagree": 0, "too_close_to_tell": 3}, "mean_difference": 0.427, "mean_absolute_difference_as_percent_of_the_mean_size": 159.8, "mean_absolute_difference_in_changes_between_members_as_percent_of_their_mean_size": 35.4}}}]}